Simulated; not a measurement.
{"material": "amorphous Sc₀.₆La₀.₄O₁.₅ on GaN", "family": "amorphous insulators on GaN and silicon carbide", "design": {"channel": "GaN", "host": "Sc", "guest": "La", "share": 0.4, "nitrogen": 0}, "what": "one periodic stack of amorphous Sc₀.₆La₀.₄O₁.₅ and GaN(0001), with two interfaces", "formula": "Ga120La17Sc25H18N120O72", "method": "Quenched from the melt with the learned potential PET-MAD, and partly relaxed in r²SCAN with the channel's inner planes held. The barriers use this stack's line-up, HSE06 edges for the channel, and dielectric-dependent PBE0 edges for the vibrating glass. The channel is two mirrored halves, whose backs are capped with hydrogen and face each other across a gap.", "check_against_measurements": {"summary": "Barriers for holes were compared with 18 photoemission values from three groups, mostly of simple oxides on GaN. A change of insulator within one group's values was 0.63 eV off, against 1.03 eV for predicting no change, but among the metal oxides alone it was hardly better than predicting no change. Barriers for electrons failed the same check (1.6 eV off, no better than no change), and oxynitrides, the interface's own dipole and the other properties are unchecked.", "properties": {"barrier for holes": {"bar": "missed, with an error in a change of 0.63 eV, where 0.5 was allowed and predicting no change gives 1.03", "least_change_taken_as_resolved": "0.65 eV"}}, "failed": {"barrier for electrons": "an error in a change of 1.63 eV, against a bar of 0.50 and 1.60 for predicting no change"}}, "known_limit": "Against 12 measured cases on GaN and SiC, ten of this method's conduction edges were within about 0.8 eV, as often high as low. MgO's was about 3 eV too low, and that of an oxide of Al and Ti 1.5 eV too high. So a change in the barrier for electrons between insulators was no better than predicting none.", "caveats": ["By our own rule, a cell is partly crystallised if its cations' strongest Bragg peak is over half a perfect crystal's. Glassy ones have 0.15 to 0.4 of it, and some lie between.", "The hybrid's gaps of these glasses can miss those of real films by about 2 eV either way. Silica's is 9.9 eV against a measured 8.9 (Afanas'ev and Stesmans, 2000), and MgO's barriers on GaN are 2.3 eV for holes and 0.1 for electrons, against a measured 1.2 and 2.8 (Supardan and colleagues, 2019)."], "quench_ps": 13.8, "partly_crystallised": false, "strongest_bragg_peak_of_the_cations": 0.382, "barriers_ev": {"electrons": 1.467, "holes": 1.0}, "r2scan_gap_at_one_k_point_ev": 2.22, "largest_force_left_ev_angstrom": 0.07, "structure_from_learned_potential": {"lattice_angstrom": [[9.567, 5.524, 0.0], [-9.567, 5.524, 0.0], [0.0, 0.0, 48.101]], "sites_fractional": [["Ga", 0.9992, 0.5076, 0.5821], ["Ga", 0.1659, 0.835, 0.584], ["Ga", 0.008, 0.0052, 0.5834], ["Ga", 0.1745, 0.3359, 0.5829], ["Ga", 0.3335, 0.6683, 0.5842], ["Ga", 0.3379, 0.1713, 0.5841], ["Ga", 0.5028, 0.5035, 0.5834], ["Ga", 0.6606, 0.8331, 0.5825], ["Ga", 0.5005, 0.0017, 0.5829], ["Ga", 0.6705, 0.3351, 0.5831], ["Ga", 0.8315, 0.677, 0.5828], ["Ga", 0.8304, 0.1628, 0.5832], ["N", 0.1689, 0.6706, 0.5701], ["N", 0.3337, 0.0028, 0.5707], ["N", 0.1726, 0.1708, 0.5697], ["N", 0.3356, 0.5033, 0.5699], ["N", 0.4958, 0.8351, 0.5693], ["N", 0.503, 0.3355, 0.5703], ["N", 0.6636, 0.6692, 0.5692], ["N", 0.8359, 0.9992, 0.5706], ["N", 0.6675, 0.1671, 0.5696], ["N", 0.8315, 0.5063, 0.57], ["N", 0.0033, 0.838, 0.5695], ["N", 0.0019, 0.3351, 0.572], ["Ga", 0.1678, 0.6678, 0.5295], ["Ga", 0.3332, 0.0003, 0.5297], ["Ga", 0.1676, 0.167, 0.5292], ["Ga", 0.334, 0.5009, 0.5294], ["Ga", 0.4991, 0.8333, 0.5291], ["Ga", 0.5002, 0.3335, 0.5296], ["Ga", 0.6661, 0.6667, 0.529], ["Ga", 0.8339, 0.9996, 0.5296], ["Ga", 0.6665, 0.1665, 0.5291], ["Ga", 0.8326, 0.5009, 0.5293], ["Ga", 0.0007, 0.834, 0.5293], ["Ga", 0.0004, 0.3334, 0.5299], ["N", 0.0, 0.5, 0.516], ["N", 0.1667, 0.8333, 0.516], ["N", 0.0, 0.0, 0.516], ["N", 0.1667, 0.3333, 0.516], ["N", 0.3333, 0.6667, 0.516], ["N", 0.3333, 0.1667, 0.516], ["N", 0.5, 0.5, 0.516], ["N", 0.6667, 0.8333, 0.516], ["N", 0.5, 0.0, 0.516], ["N", 0.6667, 0.3333, 0.516], ["N", 0.8333, 0.6667, 0.516], ["N", 0.8333, 0.1667, 0.516], ["Ga", 0.0, 0.5, 0.4753], ["Ga", 0.1667, 0.8333, 0.4753], ["Ga", 0.0, 0.0, 0.4753], ["Ga", 0.1667, 0.3333, 0.4753], ["Ga", 0.3333, 0.6667, 0.4753], ["Ga", 0.3333, 0.1667, 0.4753], ["Ga", 0.5, 0.5, 0.4753], ["Ga", 0.6667, 0.8333, 0.4753], ["Ga", 0.5, 0.0, 0.4753], ["Ga", 0.6667, 0.3333, 0.4753], ["Ga", 0.8333, 0.6667, 0.4753], ["Ga", 0.8333, 0.1667, 0.4753], ["N", 0.1667, 0.6667, 0.462], ["N", 0.3333, 1.0, 0.462], ["N", 0.1667, 0.1667, 0.462], ["N", 0.3333, 0.5, 0.462], ["N", 0.5, 0.8333, 0.462], ["N", 0.5, 0.3333, 0.462], ["N", 0.6667, 0.6667, 0.462], ["N", 0.8333, 1.0, 0.462], ["N", 0.6667, 0.1667, 0.462], ["N", 0.8333, 0.5, 0.462], ["N", 0.0, 0.8333, 0.462], ["N", 1.0, 0.3333, 0.462], ["Ga", 0.1667, 0.6667, 0.4213], ["Ga", 0.3333, 1.0, 0.4213], ["Ga", 0.1667, 0.1667, 0.4213], ["Ga", 0.3333, 0.5, 0.4213], ["Ga", 0.5, 0.8333, 0.4213], ["Ga", 0.5, 0.3333, 0.4213], ["Ga", 0.6667, 0.6667, 0.4213], ["Ga", 0.8333, 1.0, 0.4213], ["Ga", 0.6667, 0.1667, 0.4213], ["Ga", 0.8333, 0.5, 0.4213], ["Ga", 0.0, 0.8333, 0.4213], ["Ga", 1.0, 0.3333, 0.4213], ["N", 0.0, 0.5, 0.408], ["N", 0.1667, 0.8333, 0.408], ["N", 0.0, 0.0, 0.408], ["N", 0.1667, 0.3333, 0.408], ["N", 0.3333, 0.6667, 0.408], ["N", 0.3333, 0.1667, 0.408], ["N", 0.5, 0.5, 0.408], ["N", 0.6667, 0.8333, 0.408], ["N", 0.5, 0.0, 0.408], ["N", 0.6667, 0.3333, 0.408], ["N", 0.8333, 0.6667, 0.408], ["N", 0.8333, 0.1667, 0.408], ["Ga", 0.0, 0.5, 0.3673], ["Ga", 0.1667, 0.8333, 0.3673], ["Ga", 0.0, 0.0, 0.3673], ["Ga", 0.1667, 0.3333, 0.3673], ["Ga", 0.3333, 0.6667, 0.3673], ["Ga", 0.3333, 0.1667, 0.3673], ["Ga", 0.5, 0.5, 0.3673], ["Ga", 0.6667, 0.8333, 0.3673], ["Ga", 0.5, 0.0, 0.3673], ["Ga", 0.6667, 0.3333, 0.3673], ["Ga", 0.8333, 0.6667, 0.3673], ["Ga", 0.8333, 0.1667, 0.3673], ["N", 0.1667, 0.6667, 0.354], ["N", 0.3333, 1.0, 0.354], ["N", 0.1667, 0.1667, 0.354], ["N", 0.3333, 0.5, 0.354], ["N", 0.5, 0.8333, 0.354], ["N", 0.5, 0.3333, 0.354], ["N", 0.6667, 0.6667, 0.354], ["N", 0.8333, 1.0, 0.354], ["N", 0.6667, 0.1667, 0.354], ["N", 0.8333, 0.5, 0.354], ["N", 0.0, 0.8333, 0.354], ["N", 1.0, 0.3333, 0.354], ["H", 0.3333, 1.0, 0.3328], ["H", 0.1667, 0.1667, 0.3328], ["H", 0.3333, 0.5, 0.3328], ["H", 0.5, 0.8333, 0.3328], ["H", 0.6667, 0.6667, 0.3328], ["H", 0.6667, 0.1667, 0.3328], ["H", 0.8333, 0.5, 0.3328], ["H", 0.0, 0.8333, 0.3328], ["H", 1.0, 0.3333, 0.3328], ["Ga", 0.9979, 0.4964, 0.0008], ["Ga", 0.1615, 0.8301, 0.9993], ["Ga", 0.9967, 0.9967, 0.9997], ["Ga", 0.1675, 0.3317, 0.9984], ["Ga", 0.3298, 0.6665, 0.0015], ["Ga", 0.3309, 0.164, 0.9979], ["Ga", 0.4997, 0.4972, 0.0083], ["Ga", 0.6646, 0.8297, 0.9999], ["Ga", 0.4952, 0.9964, 0.9992], ["Ga", 0.6679, 0.3306, 0.9988], ["Ga", 0.8317, 0.6657, 0.0008], ["Ga", 0.8258, 0.1578, 0.0009], ["N", 0.1622, 0.6646, 0.0139], ["N", 0.3301, 0.9985, 0.0127], ["N", 0.1658, 0.1657, 0.0123], ["N", 0.3317, 0.4979, 0.0135], ["N", 0.4989, 0.8318, 0.0135], ["N", 0.4981, 0.3284, 0.0129], ["N", 0.6648, 0.6649, 0.0146], ["N", 0.831, 0.9949, 0.0139], ["N", 0.6615, 0.1628, 0.0133], ["N", 0.8309, 0.4979, 0.0135], ["N", 0.9978, 0.8316, 0.0138], ["N", 0.9983, 0.3273, 0.0129], ["Ga", 0.1655, 0.6669, 0.0542], ["Ga", 0.333, 0.9996, 0.0534], ["Ga", 0.1667, 0.1665, 0.0532], ["Ga", 0.3309, 0.4995, 0.0549], ["Ga", 0.5005, 0.834, 0.0539], ["Ga", 0.4998, 0.3299, 0.0545], ["Ga", 0.6686, 0.6688, 0.0552], ["Ga", 0.8337, 0.9996, 0.0541], ["Ga", 0.6659, 0.1659, 0.0538], ["Ga", 0.833, 0.4996, 0.0539], ["Ga", 0.0005, 0.8336, 0.054], ["Ga", 0.9998, 0.3323, 0.0536], ["N", 0.0, 0.5, 0.0673], ["N", 0.1667, 0.8333, 0.0673], ["N", 0.0, 0.0, 0.0673], ["N", 0.1667, 0.3333, 0.0673], ["N", 0.3333, 0.6667, 0.0673], ["N", 0.3333, 0.1667, 0.0673], ["N", 0.5, 0.5, 0.0673], ["N", 0.6667, 0.8333, 0.0673], ["N", 0.5, 0.0, 0.0673], ["N", 0.6667, 0.3333, 0.0673], ["N", 0.8333, 0.6667, 0.0673], ["N", 0.8333, 0.1667, 0.0673], ["Ga", 0.0, 0.5, 0.108], ["Ga", 0.1667, 0.8333, 0.108], ["Ga", 0.0, 0.0, 0.108], ["Ga", 0.1667, 0.3333, 0.108], ["Ga", 0.3333, 0.6667, 0.108], ["Ga", 0.3333, 0.1667, 0.108], ["Ga", 0.5, 0.5, 0.108], ["Ga", 0.6667, 0.8333, 0.108], ["Ga", 0.5, 0.0, 0.108], ["Ga", 0.6667, 0.3333, 0.108], ["Ga", 0.8333, 0.6667, 0.108], ["Ga", 0.8333, 0.1667, 0.108], ["N", 0.1667, 0.6667, 0.1213], ["N", 0.3333, 1.0, 0.1213], ["N", 0.1667, 0.1667, 0.1213], ["N", 0.3333, 0.5, 0.1213], ["N", 0.5, 0.8333, 0.1213], ["N", 0.5, 0.3333, 0.1213], ["N", 0.6667, 0.6667, 0.1213], ["N", 0.8333, 1.0, 0.1213], ["N", 0.6667, 0.1667, 0.1213], ["N", 0.8333, 0.5, 0.1213], ["N", 0.0, 0.8333, 0.1213], ["N", 1.0, 0.3333, 0.1213], ["Ga", 0.1667, 0.6667, 0.162], ["Ga", 0.3333, 1.0, 0.162], ["Ga", 0.1667, 0.1667, 0.162], ["Ga", 0.3333, 0.5, 0.162], ["Ga", 0.5, 0.8333, 0.162], ["Ga", 0.5, 0.3333, 0.162], ["Ga", 0.6667, 0.6667, 0.162], ["Ga", 0.8333, 1.0, 0.162], ["Ga", 0.6667, 0.1667, 0.162], ["Ga", 0.8333, 0.5, 0.162], ["Ga", 0.0, 0.8333, 0.162], ["Ga", 1.0, 0.3333, 0.162], ["N", 0.0, 0.5, 0.1753], ["N", 0.1667, 0.8333, 0.1753], ["N", 0.0, 0.0, 0.1753], ["N", 0.1667, 0.3333, 0.1753], ["N", 0.3333, 0.6667, 0.1753], ["N", 0.3333, 0.1667, 0.1753], ["N", 0.5, 0.5, 0.1753], ["N", 0.6667, 0.8333, 0.1753], ["N", 0.5, 0.0, 0.1753], ["N", 0.6667, 0.3333, 0.1753], ["N", 0.8333, 0.6667, 0.1753], ["N", 0.8333, 0.1667, 0.1753], ["Ga", 0.0, 0.5, 0.216], ["Ga", 0.1667, 0.8333, 0.216], ["Ga", 0.0, 0.0, 0.216], ["Ga", 0.1667, 0.3333, 0.216], ["Ga", 0.3333, 0.6667, 0.216], ["Ga", 0.3333, 0.1667, 0.216], ["Ga", 0.5, 0.5, 0.216], ["Ga", 0.6667, 0.8333, 0.216], ["Ga", 0.5, 0.0, 0.216], ["Ga", 0.6667, 0.3333, 0.216], ["Ga", 0.8333, 0.6667, 0.216], ["Ga", 0.8333, 0.1667, 0.216], ["N", 0.1667, 0.6667, 0.2293], ["N", 0.3333, 1.0, 0.2293], ["N", 0.1667, 0.1667, 0.2293], ["N", 0.3333, 0.5, 0.2293], ["N", 0.5, 0.8333, 0.2293], ["N", 0.5, 0.3333, 0.2293], ["N", 0.6667, 0.6667, 0.2293], ["N", 0.8333, 1.0, 0.2293], ["N", 0.6667, 0.1667, 0.2293], ["N", 0.8333, 0.5, 0.2293], ["N", 0.0, 0.8333, 0.2293], ["N", 1.0, 0.3333, 0.2293], ["H", 0.3333, 1.0, 0.2505], ["H", 0.1667, 0.1667, 0.2505], ["H", 0.3333, 0.5, 0.2505], ["H", 0.5, 0.8333, 0.2505], ["H", 0.6667, 0.6667, 0.2505], ["H", 0.6667, 0.1667, 0.2505], ["H", 0.8333, 0.5, 0.2505], ["H", 0.0, 0.8333, 0.2505], ["H", 1.0, 0.3333, 0.2505], ["O", 0.4191, 0.1672, 0.7846], ["Sc", 0.672, 0.9624, 0.8125], ["La", 0.9513, 0.6653, 0.648], ["O", 0.3291, 0.166, 0.9593], ["Sc", 0.7157, 0.3558, 0.7], ["O", 0.0319, 0.9096, 0.7342], ["O", 0.5631, 0.4717, 0.7808], ["O", 0.3462, 0.1741, 0.6239], ["O", 0.5508, 0.9903, 0.7767], ["O", 0.5516, 0.3666, 0.7269], ["O", 0.6213, 0.4189, 0.908], ["O", 0.8669, 0.513, 0.7261], ["O", 0.3927, 0.0599, 0.725], ["O", 0.1755, 0.3538, 0.9598], ["O", 0.1971, 0.3379, 0.6226], ["O", 0.5408, 0.2102, 0.6727], ["Sc", 0.3157, 0.8188, 0.9385], ["O", 0.1619, 0.8414, 0.6227], ["Sc", 0.1686, 0.0086, 0.9401], ["O", 0.9173, 0.1027, 0.7309], ["Sc", 0.5721, 0.3279, 0.8034], ["O", 0.037, 0.4215, 0.7934], ["O", 0.9801, 0.4704, 0.9629], ["Sc", 0.8369, 0.8389, 0.9381], ["La", 0.8283, 0.9186, 0.6459], ["Sc", 0.3877, 0.2092, 0.6996], ["O", 0.3132, 0.661, 0.9639], ["La", 0.4069, 0.7189, 0.7683], ["La", 0.5151, 0.1867, 0.9262], ["O", 0.8135, 0.1392, 0.9625], ["O", 0.496, 0.6786, 0.6691], ["La", 0.8398, 0.5229, 0.935], ["O", 0.7491, 0.6861, 0.7373], ["O", 0.47, 0.7834, 0.92], ["Sc", 0.6518, 0.9736, 0.9391], ["O", 0.2501, 0.2298, 0.7272], ["La", 0.0233, 0.6273, 0.8137], ["O", 0.589, 0.4423, 0.8354], ["Sc", 0.486, 0.8267, 0.6466], ["O", 0.8356, 0.2981, 0.6768], ["La", 0.1327, 0.5411, 0.7114], ["O", 0.1918, 0.6184, 0.9088], ["O", 0.6666, 0.3326, 0.9611], ["Sc", 0.5409, 0.5883, 0.8177], ["Sc", 0.5408, 0.136, 0.7535], ["O", 0.6748, 1.0, 0.6701], ["Sc", 0.318, 0.99, 0.6429], ["O", 0.6294, 0.7753, 0.7959], ["Sc", 0.8086, 0.1256, 0.6983], ["O", 0.9906, 0.5214, 0.6202], ["O", 0.8353, 0.7256, 0.6196], ["Sc", 0.7436, 0.5184, 0.758], ["O", 0.6183, 0.0744, 0.9074], ["O", 0.7725, 0.9955, 0.8493], ["O", 0.8534, 0.7834, 0.6822], ["O", 0.0795, 0.0136, 0.9028], ["La", 0.3354, 0.9542, 0.8108], ["O", 0.6355, 0.8424, 0.6198], ["O", 0.7741, 0.9394, 0.9111], ["O", 0.1634, 0.8374, 0.9609], ["Sc", 0.0693, 0.0816, 0.7117], ["La", 0.0952, 0.8227, 0.8828], ["O", 0.3014, 0.7412, 0.7273], ["La", 0.8618, 0.8661, 0.7706], ["O", 0.4036, 0.5402, 0.737], ["O", 0.7025, 0.493, 0.6733], ["O", 0.1867, 0.4826, 0.6731], ["O", 0.8518, 0.0595, 0.7911], ["La", 0.9528, 0.1147, 0.881], ["O", 0.2362, 0.7479, 0.7892], ["Sc", 0.3575, 0.5132, 0.6457], ["O", 0.2202, 0.0505, 0.6775], ["La", 0.5889, 0.5973, 0.6991], ["O", 0.9978, 0.984, 0.9613], ["O", 0.7128, 0.1941, 0.7267], ["O", 0.6736, 0.8243, 0.9621], ["O", 0.503, 0.4943, 0.6217], ["Sc", 0.3974, 0.3784, 0.7526], ["La", 0.7069, 0.5723, 0.874], ["Sc", 0.277, 0.8798, 0.7052], ["O", 0.8738, 0.7263, 0.9081], ["O", 0.8694, 0.6662, 0.7853], ["La", 0.8751, 0.2398, 0.767], ["O", 0.1719, 0.591, 0.8435], ["La", 0.0081, 0.3509, 0.6415], ["O", 0.8173, 0.6711, 0.9632], ["Sc", 0.1727, 0.4399, 0.823], ["O", 0.3627, 0.8814, 0.6701], ["O", 0.3824, 0.355, 0.6703], ["Sc", 0.0649, 0.4852, 0.8787], ["Sc", 0.1854, 0.1759, 0.6471], ["O", 0.353, 0.5142, 0.8015], ["O", 0.0024, 0.1369, 0.6754], ["O", 0.7145, 0.3277, 0.7783], ["Sc", 0.661, 0.156, 0.645], ["O", 0.038, 0.0387, 0.6216], ["O", 0.5629, 0.6629, 0.857], ["Sc", 0.929, 0.7308, 0.7139], ["O", 0.4857, 0.9817, 0.9606], ["O", 0.4932, 0.0034, 0.6227], ["La", 0.5679, 0.8751, 0.876], ["O", 0.6698, 0.3181, 0.6216], ["Sc", 0.9824, 0.3056, 0.9473], ["La", 0.3386, 0.5507, 0.9294], ["O", 0.1227, 0.8526, 0.8359], ["O", 0.9724, 0.3163, 0.9073], ["O", 0.3409, 0.6601, 0.6227], ["O", 0.9351, 0.5637, 0.8702], ["O", 0.2908, 0.9533, 0.9133], ["O", 0.5042, 0.9463, 0.8349], ["Sc", 0.5446, 0.3654, 0.6443], ["O", 0.0951, 0.3281, 0.8572], ["O", 0.0828, 0.7129, 0.694], ["O", 0.8168, 0.1546, 0.6219]]}, "structure_after_r2scan": {"lattice_angstrom": [[9.567, 5.524, 0.0], [-9.567, 5.524, 0.0], [0.0, 0.0, 48.101]], "sites_fractional": [["Ga", 0.9997, 0.5085, 0.5821], ["Ga", 0.1665, 0.8358, 0.5842], ["Ga", 0.0084, 0.0055, 0.5834], ["Ga", 0.1759, 0.3366, 0.583], ["Ga", 0.3347, 0.6691, 0.5843], ["Ga", 0.3384, 0.1716, 0.5841], ["Ga", 0.5033, 0.5041, 0.5835], ["Ga", 0.6619, 0.8343, 0.5825], ["Ga", 0.501, 0.0022, 0.583], ["Ga", 0.6705, 0.3356, 0.5829], ["Ga", 0.8324, 0.6778, 0.5828], ["Ga", 0.831, 0.1636, 0.5831], ["N", 0.1698, 0.6714, 0.5702], ["N", 0.3344, 0.0033, 0.5707], ["N", 0.1734, 0.1714, 0.5696], ["N", 0.3365, 0.5042, 0.5699], ["N", 0.4967, 0.8359, 0.5693], ["N", 0.5032, 0.3362, 0.5702], ["N", 0.6644, 0.67, 0.5692], ["N", 0.8369, 0.0002, 0.5704], ["N", 0.6679, 0.1676, 0.5695], ["N", 0.8321, 0.507, 0.5699], ["N", 0.0042, 0.8387, 0.5695], ["N", 0.0032, 0.3363, 0.5719], ["Ga", 0.168, 0.6682, 0.5297], ["Ga", 0.3332, 0.0004, 0.5299], ["Ga", 0.1678, 0.1671, 0.5293], ["Ga", 0.3341, 0.501, 0.5295], ["Ga", 0.4991, 0.8335, 0.5292], ["Ga", 0.5001, 0.3336, 0.5297], ["Ga", 0.6662, 0.6668, 0.5291], ["Ga", 0.834, 0.9997, 0.5297], ["Ga", 0.6664, 0.1665, 0.5292], ["Ga", 0.8327, 0.5011, 0.5294], ["Ga", 0.0009, 0.8342, 0.5294], ["Ga", 0.0007, 0.3336, 0.53], ["N", 0.0, 0.5, 0.516], ["N", 0.1667, 0.8333, 0.516], ["N", 0.0, 0.0, 0.516], ["N", 0.1667, 0.3333, 0.516], ["N", 0.3333, 0.6667, 0.516], ["N", 0.3333, 0.1667, 0.516], ["N", 0.5, 0.5, 0.516], ["N", 0.6667, 0.8333, 0.516], ["N", 0.5, 0.0, 0.516], ["N", 0.6667, 0.3333, 0.516], ["N", 0.8333, 0.6667, 0.516], ["N", 0.8333, 0.1667, 0.516], ["Ga", 0.0, 0.5, 0.4753], ["Ga", 0.1667, 0.8333, 0.4753], ["Ga", 0.0, 0.0, 0.4753], ["Ga", 0.1667, 0.3333, 0.4753], ["Ga", 0.3333, 0.6667, 0.4753], ["Ga", 0.3333, 0.1667, 0.4753], ["Ga", 0.5, 0.5, 0.4753], ["Ga", 0.6667, 0.8333, 0.4753], ["Ga", 0.5, 0.0, 0.4753], ["Ga", 0.6667, 0.3333, 0.4753], ["Ga", 0.8333, 0.6667, 0.4753], ["Ga", 0.8333, 0.1667, 0.4753], ["N", 0.1667, 0.6667, 0.462], ["N", 0.3333, 1.0, 0.462], ["N", 0.1667, 0.1667, 0.462], ["N", 0.3333, 0.5, 0.462], ["N", 0.5, 0.8333, 0.462], ["N", 0.5, 0.3333, 0.462], ["N", 0.6667, 0.6667, 0.462], ["N", 0.8333, 1.0, 0.462], ["N", 0.6667, 0.1667, 0.462], ["N", 0.8333, 0.5, 0.462], ["N", 0.0, 0.8333, 0.462], ["N", 1.0, 0.3333, 0.462], ["Ga", 0.1667, 0.6667, 0.4213], ["Ga", 0.3333, 1.0, 0.4213], ["Ga", 0.1667, 0.1667, 0.4213], ["Ga", 0.3333, 0.5, 0.4213], ["Ga", 0.5, 0.8333, 0.4213], ["Ga", 0.5, 0.3333, 0.4213], ["Ga", 0.6667, 0.6667, 0.4213], ["Ga", 0.8333, 1.0, 0.4213], ["Ga", 0.6667, 0.1667, 0.4213], ["Ga", 0.8333, 0.5, 0.4213], ["Ga", 0.0, 0.8333, 0.4213], ["Ga", 1.0, 0.3333, 0.4213], ["N", 0.0, 0.5, 0.408], ["N", 0.1667, 0.8333, 0.408], ["N", 0.0, 0.0, 0.408], ["N", 0.1667, 0.3333, 0.408], ["N", 0.3333, 0.6667, 0.408], ["N", 0.3333, 0.1667, 0.408], ["N", 0.5, 0.5, 0.408], ["N", 0.6667, 0.8333, 0.408], ["N", 0.5, 0.0, 0.408], ["N", 0.6667, 0.3333, 0.408], ["N", 0.8333, 0.6667, 0.408], ["N", 0.8333, 0.1667, 0.408], ["Ga", 0.0, 0.5, 0.3673], ["Ga", 0.1667, 0.8333, 0.3673], ["Ga", 0.0, 0.0, 0.3673], ["Ga", 0.1667, 0.3333, 0.3673], ["Ga", 0.3333, 0.6667, 0.3673], ["Ga", 0.3333, 0.1667, 0.3673], ["Ga", 0.5, 0.5, 0.3673], ["Ga", 0.6667, 0.8333, 0.3673], ["Ga", 0.5, 0.0, 0.3673], ["Ga", 0.6667, 0.3333, 0.3673], ["Ga", 0.8333, 0.6667, 0.3673], ["Ga", 0.8333, 0.1667, 0.3673], ["N", 0.1667, 0.6667, 0.354], ["N", 0.3333, 1.0, 0.354], ["N", 0.1667, 0.1667, 0.354], ["N", 0.3333, 0.5, 0.354], ["N", 0.5, 0.8333, 0.354], ["N", 0.5, 0.3333, 0.354], ["N", 0.6667, 0.6667, 0.354], ["N", 0.8333, 1.0, 0.354], ["N", 0.6667, 0.1667, 0.354], ["N", 0.8333, 0.5, 0.354], ["N", 0.0, 0.8333, 0.354], ["N", 1.0, 0.3333, 0.354], ["H", 0.3333, 1.0, 0.3328], ["H", 0.1667, 0.1667, 0.3328], ["H", 0.3333, 0.5, 0.3328], ["H", 0.5, 0.8333, 0.3328], ["H", 0.6667, 0.6667, 0.3328], ["H", 0.6667, 0.1667, 0.3328], ["H", 0.8333, 0.5, 0.3328], ["H", 0.0, 0.8333, 0.3328], ["H", 1.0, 0.3333, 0.3328], ["Ga", 0.9998, 0.4947, 0.0003], ["Ga", 0.1622, 0.8307, 0.9991], ["Ga", 0.9975, 0.9963, 0.9995], ["Ga", 0.1683, 0.33, 0.9994], ["Ga", 0.3294, 0.6668, 0.0007], ["Ga", 0.3329, 0.1642, 0.9978], ["Ga", 0.5003, 0.4977, 0.0075], ["Ga", 0.6661, 0.829, 0.9996], ["Ga", 0.496, 0.9961, 0.9988], ["Ga", 0.6689, 0.3311, 0.9987], ["Ga", 0.8331, 0.6658, 0.0006], ["Ga", 0.8242, 0.155, 0.0007], ["N", 0.1622, 0.6645, 0.0137], ["N", 0.3315, 0.998, 0.0127], ["N", 0.1673, 0.1641, 0.0126], ["N", 0.3324, 0.499, 0.0133], ["N", 0.4996, 0.8311, 0.013], ["N", 0.4996, 0.3295, 0.0128], ["N", 0.666, 0.6643, 0.0144], ["N", 0.8317, 0.9941, 0.0139], ["N", 0.6618, 0.1623, 0.0132], ["N", 0.8334, 0.4979, 0.0132], ["N", 0.9987, 0.8318, 0.0138], ["N", 0.9976, 0.325, 0.0129], ["Ga", 0.1653, 0.6669, 0.0539], ["Ga", 0.3331, 0.9995, 0.0532], ["Ga", 0.1667, 0.1659, 0.0533], ["Ga", 0.3312, 0.4999, 0.0547], ["Ga", 0.5005, 0.8339, 0.0535], ["Ga", 0.4999, 0.3302, 0.0542], ["Ga", 0.6687, 0.6687, 0.055], ["Ga", 0.8338, 0.9995, 0.054], ["Ga", 0.6657, 0.1657, 0.0536], ["Ga", 0.8335, 0.4997, 0.0536], ["Ga", 0.0006, 0.8337, 0.0538], ["Ga", 0.9993, 0.3319, 0.0536], ["N", 0.0, 0.5, 0.0673], ["N", 0.1667, 0.8333, 0.0673], ["N", 0.0, 0.0, 0.0673], ["N", 0.1667, 0.3333, 0.0673], ["N", 0.3333, 0.6667, 0.0673], ["N", 0.3333, 0.1667, 0.0673], ["N", 0.5, 0.5, 0.0673], ["N", 0.6667, 0.8333, 0.0673], ["N", 0.5, 0.0, 0.0673], ["N", 0.6667, 0.3333, 0.0673], ["N", 0.8333, 0.6667, 0.0673], ["N", 0.8333, 0.1667, 0.0673], ["Ga", 0.0, 0.5, 0.108], ["Ga", 0.1667, 0.8333, 0.108], ["Ga", 0.0, 0.0, 0.108], ["Ga", 0.1667, 0.3333, 0.108], ["Ga", 0.3333, 0.6667, 0.108], ["Ga", 0.3333, 0.1667, 0.108], ["Ga", 0.5, 0.5, 0.108], ["Ga", 0.6667, 0.8333, 0.108], ["Ga", 0.5, 0.0, 0.108], ["Ga", 0.6667, 0.3333, 0.108], ["Ga", 0.8333, 0.6667, 0.108], ["Ga", 0.8333, 0.1667, 0.108], ["N", 0.1667, 0.6667, 0.1213], ["N", 0.3333, 1.0, 0.1213], ["N", 0.1667, 0.1667, 0.1213], ["N", 0.3333, 0.5, 0.1213], ["N", 0.5, 0.8333, 0.1213], ["N", 0.5, 0.3333, 0.1213], ["N", 0.6667, 0.6667, 0.1213], ["N", 0.8333, 1.0, 0.1213], ["N", 0.6667, 0.1667, 0.1213], ["N", 0.8333, 0.5, 0.1213], ["N", 0.0, 0.8333, 0.1213], ["N", 1.0, 0.3333, 0.1213], ["Ga", 0.1667, 0.6667, 0.162], ["Ga", 0.3333, 1.0, 0.162], ["Ga", 0.1667, 0.1667, 0.162], ["Ga", 0.3333, 0.5, 0.162], ["Ga", 0.5, 0.8333, 0.162], ["Ga", 0.5, 0.3333, 0.162], ["Ga", 0.6667, 0.6667, 0.162], ["Ga", 0.8333, 1.0, 0.162], ["Ga", 0.6667, 0.1667, 0.162], ["Ga", 0.8333, 0.5, 0.162], ["Ga", 0.0, 0.8333, 0.162], ["Ga", 1.0, 0.3333, 0.162], ["N", 0.0, 0.5, 0.1753], ["N", 0.1667, 0.8333, 0.1753], ["N", 0.0, 0.0, 0.1753], ["N", 0.1667, 0.3333, 0.1753], ["N", 0.3333, 0.6667, 0.1753], ["N", 0.3333, 0.1667, 0.1753], ["N", 0.5, 0.5, 0.1753], ["N", 0.6667, 0.8333, 0.1753], ["N", 0.5, 0.0, 0.1753], ["N", 0.6667, 0.3333, 0.1753], ["N", 0.8333, 0.6667, 0.1753], ["N", 0.8333, 0.1667, 0.1753], ["Ga", 0.0, 0.5, 0.216], ["Ga", 0.1667, 0.8333, 0.216], ["Ga", 0.0, 0.0, 0.216], ["Ga", 0.1667, 0.3333, 0.216], ["Ga", 0.3333, 0.6667, 0.216], ["Ga", 0.3333, 0.1667, 0.216], ["Ga", 0.5, 0.5, 0.216], ["Ga", 0.6667, 0.8333, 0.216], ["Ga", 0.5, 0.0, 0.216], ["Ga", 0.6667, 0.3333, 0.216], ["Ga", 0.8333, 0.6667, 0.216], ["Ga", 0.8333, 0.1667, 0.216], ["N", 0.1667, 0.6667, 0.2293], ["N", 0.3333, 1.0, 0.2293], ["N", 0.1667, 0.1667, 0.2293], ["N", 0.3333, 0.5, 0.2293], ["N", 0.5, 0.8333, 0.2293], ["N", 0.5, 0.3333, 0.2293], ["N", 0.6667, 0.6667, 0.2293], ["N", 0.8333, 1.0, 0.2293], ["N", 0.6667, 0.1667, 0.2293], ["N", 0.8333, 0.5, 0.2293], ["N", 0.0, 0.8333, 0.2293], ["N", 1.0, 0.3333, 0.2293], ["H", 0.3333, 1.0, 0.2505], ["H", 0.1667, 0.1667, 0.2505], ["H", 0.3333, 0.5, 0.2505], ["H", 0.5, 0.8333, 0.2505], ["H", 0.6667, 0.6667, 0.2505], ["H", 0.6667, 0.1667, 0.2505], ["H", 0.8333, 0.5, 0.2505], ["H", 0.0, 0.8333, 0.2505], ["H", 1.0, 0.3333, 0.2505], ["O", 0.4246, 0.1668, 0.7853], ["Sc", 0.6762, 0.9552, 0.8123], ["La", 0.9489, 0.6636, 0.6483], ["O", 0.3372, 0.1676, 0.9595], ["Sc", 0.7157, 0.3581, 0.6994], ["O", 0.0193, 0.9271, 0.7341], ["O", 0.5736, 0.4727, 0.7807], ["O", 0.3469, 0.1752, 0.6236], ["O", 0.5563, 0.9902, 0.7762], ["O", 0.5652, 0.369, 0.7262], ["O", 0.6505, 0.4099, 0.9056], ["O", 0.8741, 0.5167, 0.7244], ["O", 0.3933, 0.0621, 0.7253], ["O", 0.1746, 0.345, 0.961], ["O", 0.2001, 0.3395, 0.6224], ["O", 0.5411, 0.2113, 0.6723], ["Sc", 0.3153, 0.8259, 0.9379], ["O", 0.1628, 0.8441, 0.6227], ["Sc", 0.1736, 0.0155, 0.94], ["O", 0.9552, 0.1717, 0.7284], ["Sc", 0.5801, 0.3265, 0.803], ["O", 0.0415, 0.4263, 0.7926], ["O", 0.99, 0.4634, 0.9625], ["Sc", 0.8419, 0.8355, 0.9375], ["La", 0.8288, 0.9198, 0.6463], ["Sc", 0.3935, 0.2166, 0.701], ["O", 0.3018, 0.6621, 0.9634], ["La", 0.4145, 0.732, 0.7659], ["La", 0.5267, 0.1869, 0.926], ["O", 0.8091, 0.131, 0.9623], ["O", 0.4996, 0.6805, 0.669], ["La", 0.8515, 0.525, 0.9354], ["O", 0.7533, 0.6852, 0.738], ["O", 0.4567, 0.7767, 0.9188], ["Sc", 0.6476, 0.9622, 0.9386], ["O", 0.264, 0.2435, 0.729], ["La", 0.0336, 0.6286, 0.8135], ["O", 0.5815, 0.4316, 0.8353], ["Sc", 0.4889, 0.8288, 0.6468], ["O", 0.8374, 0.3026, 0.6756], ["La", 0.1173, 0.5404, 0.711], ["O", 0.1632, 0.6437, 0.9065], ["O", 0.6731, 0.3347, 0.9611], ["Sc", 0.5323, 0.5731, 0.8165], ["Sc", 0.5432, 0.1377, 0.7531], ["O", 0.6782, 0.0045, 0.6698], ["Sc", 0.3199, 0.993, 0.6431], ["O", 0.6237, 0.7648, 0.7961], ["Sc", 0.8138, 0.1379, 0.6976], ["O", 0.9896, 0.5216, 0.62], ["O", 0.8371, 0.7267, 0.6195], ["Sc", 0.7474, 0.5131, 0.7564], ["O", 0.6326, 0.0747, 0.9071], ["O", 0.7797, 0.9796, 0.8487], ["O", 0.8466, 0.7806, 0.6821], ["O", 0.0733, 0.0102, 0.9035], ["La", 0.3477, 0.9585, 0.8122], ["O", 0.6384, 0.8463, 0.6195], ["O", 0.7685, 0.9246, 0.9103], ["O", 0.1638, 0.8425, 0.9608], ["Sc", 0.081, 0.107, 0.7127], ["La", 0.1004, 0.8185, 0.8835], ["O", 0.2956, 0.7406, 0.7269], ["La", 0.8637, 0.8529, 0.7734], ["O", 0.4213, 0.5544, 0.7381], ["O", 0.7037, 0.4928, 0.6721], ["O", 0.1837, 0.4853, 0.673], ["O", 0.851, 0.0488, 0.789], ["La", 0.9484, 0.1073, 0.8811], ["O", 0.2483, 0.7553, 0.7897], ["Sc", 0.3579, 0.5152, 0.6464], ["O", 0.2276, 0.0581, 0.6776], ["La", 0.5888, 0.5941, 0.6995], ["O", 0.9996, 0.9869, 0.9612], ["O", 0.7106, 0.192, 0.7257], ["O", 0.6787, 0.8224, 0.962], ["O", 0.5021, 0.4949, 0.6215], ["Sc", 0.3924, 0.392, 0.7576], ["La", 0.7112, 0.5658, 0.8722], ["Sc", 0.2815, 0.8844, 0.7045], ["O", 0.8766, 0.7173, 0.9072], ["O", 0.8749, 0.6557, 0.7854], ["La", 0.8752, 0.2387, 0.7672], ["O", 0.1902, 0.5822, 0.8432], ["La", 0.0103, 0.3509, 0.641], ["O", 0.8226, 0.6716, 0.963], ["Sc", 0.1681, 0.4243, 0.821], ["O", 0.3666, 0.8842, 0.6697], ["O", 0.3855, 0.36, 0.6708], ["Sc", 0.0606, 0.4843, 0.875], ["Sc", 0.185, 0.1748, 0.6474], ["O", 0.3425, 0.4705, 0.7973], ["O", 0.0083, 0.1389, 0.6743], ["O", 0.7169, 0.3249, 0.7766], ["Sc", 0.6615, 0.1583, 0.6447], ["O", 0.0379, 0.0403, 0.6213], ["O", 0.5594, 0.6514, 0.8555], ["Sc", 0.9313, 0.745, 0.714], ["O", 0.4883, 0.9808, 0.9602], ["O", 0.4938, 0.0048, 0.6224], ["La", 0.5706, 0.86, 0.8754], ["O", 0.667, 0.3178, 0.621], ["Sc", 0.983, 0.2927, 0.9481], ["La", 0.2871, 0.5375, 0.9273], ["O", 0.1358, 0.8532, 0.8366], ["O", 0.0303, 0.3432, 0.909], ["O", 0.3436, 0.6627, 0.6226], ["O", 0.9367, 0.5603, 0.8627], ["O", 0.2979, 0.9666, 0.9135], ["O", 0.5178, 0.9484, 0.8356], ["Sc", 0.5438, 0.3661, 0.6442], ["O", 0.058, 0.3105, 0.8532], ["O", 0.0839, 0.7263, 0.6937], ["O", 0.8166, 0.1559, 0.6214]]}, "definitions": "The barrier for holes is the channel's valence edge less the insulator's, and that for electrons is the insulator's conduction edge less the channel's. By our own rule, the glass's valence edge passes over one filled level for every 20 anions, which in oxides usually puts it 0.2 to 0.7 eV under the highest, and with nitrogen can put it further. Its conduction edge passes over up to as many empty levels that are spread over fewer than ten atoms.", "run_times": ["r²SCAN and HSE06 on the channel's crystal (4 atoms): 11 s on 16 vCPUs (Intel Xeon).", "melt, quench and vibrations of the glass with PET-MAD, 6 runs (100 atoms): 1,692 to 2,012 s each on 4 vCPUs (AMD EPYC).", "r²SCAN relaxation of the glass in the DFT code, 6 runs (100 atoms): 200 to 399 s each on 16 vCPUs (AMD EPYC, Intel Xeon).", "levels of the glass in the DFT code, once with HSE06 and twice with dielectric-dependent PBE0, 6 runs (100 atoms): 235 to 506 s each on 16 vCPUs (AMD EPYC, Intel Xeon).", "melt and quench of the insulator on the channel with PET-MAD, 10 runs (282 atoms): 1,252 to 2,584 s each on 16 vCPUs (AMD EPYC).", "r²SCAN relaxation of the stack in the DFT code, 10 runs (372 atoms): 445 to 986 s each on 16 vCPUs (Intel Xeon)."]}